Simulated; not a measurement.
{"formula": "MnO2", "space_group": "Fd-3m", "property": "effective masses", "method": {"name": "r²SCAN+U without spin–orbit coupling or phonons, as the bare bands' conductivity masses, averaged over each edge's carriers at 300 K", "program": "The DFT code and BoltzTraP2 26.3.1"}, "notes": ["The distance to the next band is the least at one k-point, among the states within 0.1 eV of the edge.", "A density-of-states mass is that of one band with both spins which would hold as many carriers.", "The moments are held in their order, which a real crystal may have lost at 300 K. Another order, even of nearly the same energy, can halve or double a heavy mass.", "These masses can depend strongly on the U, and with the same U two codes differed by a quarter in one of our tests. Real carriers in such a crystal may hop as small polarons, which are left out.", "Coordinates of k are in the reciprocal axes of the conventional cell.", "The remaining notes are on the crystal's structure and ground state.", "In our tests on oxides, the gap in r²SCAN with a U missed measured ones by 0.5 eV on average, and was about as often too wide as too narrow.", "r²SCAN+U can choose the wrong magnetic order, or give one to a crystal that really has none."], "caution": "Some of these results are doubtful; see the notes after them.", "structure": {"origin_choice": 2, "cell": {"a": 8.07}, "sites": [["Mn", "16c", 0, 0, 0], ["O", "32e", 0.2356, 0.2356, 0.2356]], "relaxed_in": "r²SCAN+U (U = 1.7 eV on Mn)", "starting_structure": "a calculated one from the Materials Project"}, "values": {"electron_mass_mₑ": 1.1, "electron_density_of_states_mass_mₑ": 1.1, "effective_density_of_conduction_states_at_300_K_per_cm3": 3e+19, "conduction_bottom_at": "Γ", "distance_to_the_next_conduction_band_of_its_spin_eV": 0.0, "distance_to_the_conduction_bottom_of_the_other_spin_eV": 0.11, "hole_mass_mₑ": 5.9, "hole_density_of_states_mass_mₑ": 18, "effective_density_of_valence_states_at_300_K_per_cm3": 1.9e+21, "valence_top_at": "near k = (0.56, 0.56, 0)", "distance_to_the_next_valence_band_of_its_spin_eV": 0.0, "distance_to_the_valence_top_of_the_other_spin_eV": 0.25}, "ground_state": {"method": "r²SCAN+U", "program": "dft", "energy_above_hull_meV_per_atom": 67, "magnetic_order": "ferromagnetic"}, "notes_on_the_results": {"notes": ["Two bands of one spin meet at the conduction bottom, to within 5 meV.", "The remaining notes are on the crystal's structure and ground state.", "The crystal lies 67 meV per atom above another structure of this formula, a measured one (COD 1514234) in space group P4_2/mnm.", "The gap depends on the magnetic order: on the k-points of the final runs in r²SCAN+U, an order with opposed spins at +4.6 meV per Mn has a gap about 0.4 eV wider than the given order's."], "on_the_method": {"known_error": "We have no test on magnets or on bands as narrow as its holes', whose masses depend strongly on the functional and the U, and whose real carriers often hop as small polarons."}}, "run_times": {"this_property": ["r²SCAN+U single point with band energies, 2 runs (12 atoms, 8×8×8 k-mesh, spin-polarised): 13 s (bands at 1 k-point) and 15 s (bands at 22 k-points) on 4 vCPUs (AMD EPYC).", "r²SCAN+U single point with band energies, 5 runs (12 atoms, 8×8×8 k-mesh, spin-polarised): from 10 s (bands at 248 k-points) to 20 s (bands at 320 k-points) on 16 vCPUs (AMD EPYC), summing to 69 s.", "BoltzTraP2, band interpolation and Boltzmann transport (12 atoms, 13 bands, 454 irreducible k-points): 24 s on 4 vCPUs (AMD EPYC).", "Together these used 22 vCPU-minutes."]}}